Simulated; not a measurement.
{"series": "the O 1s line of O that is bonded to two Al and one Ti at an interface, from that of the amorphous Al₂O₃ there, by the stack", "what_changes": "the stack, and the atom's own place and strain", "about": "These values are gathered from the members' own records, and the series may have further members that aren't given here. A pair of members is compared in the methods that have both. The methods disagree on it if two put it in opposite orders, each by more than any stated margin, and it's otherwise too close to tell if one is within that margin. Signs are counted likewise. A percentage is null where the mean size is within the margin. Agreement between methods doesn't show that they're right.", "quantities": [{"quantity": "its shift, in eV", "methods_and_checks": ["XPS binding energies by ΔSCF in VASP 6.6.1, with plane waves to 420 eV and PAW potentials, in the meta-GGA r²SCAN, the meta-GGA LAK and the GGA PBEsol, each self-consistent. A binding energy is the total energy with one core electron taken from one atom, less the ground state's, with the atoms held. The valence electrons relax about the hole. The hole is spherical and has no spin, and the other core electrons are frozen, so there are no multiplets, spin–orbit splittings, satellites or widths. The structures were relaxed beforehand in our DFT code's r²SCAN. The runs have the one k-point (¼, ¼, 0), 0.2 eV of Gaussian smearing and no spin. The electron goes to the Fermi level, so the cell stays neutral. The hole's periodic images are removed by this study's own model of a Gaussian charge between grounded plates, with the oxide's calculated optical permittivity. The metal's electrons screen the hole, partly on its own atom, whose gain is counted in the bands within about 1 eV of the Fermi level. Holes are made only in the metal and within about 5.5 Å of it, since in so small a cell a further one and its images can pull the oxide's conduction band down to the Fermi level. Each binding energy is calculated as a difference from the same line in a gas, and put on an absolute scale by the measured O 1s at 539.9 eV in H₂O (as given in Huang, J. Chem. Theory Comput., 20, 7990, 2024). A shift uses no measured value. Against measurements, this study's HSE06 values (r²SCAN's at metals) were off on average by 0.32 eV (28.4%) in 55 shifts of atoms at interfaces or defects (with the right sign in 50 of the 51 of 0.3 eV or more), 0.33 eV (12.1%) in 16 shifts between layers (with the right sign in 16 of the 16 of 0.3 eV or more) and 0.42 eV (42% of a typical shift of 1 eV) in 38 lines counted from another element's or from a metal's Fermi level. Our marks are 25% with nine right signs in ten for each of the first two groups, and 0.5 eV for the third. By those, the first misses. Without GeO₂'s values, whose miss led us to change Ge's PAW file, the first group was 0.29 eV (26.6%) off, and the first misses. 49 more measured values have no calculated one. A measured peak's assignment to a bonding is itself often inferred, and some were measured on another shell, as Ga's and Ge's 3d. Of the shifts in the first two groups, O's 12 were 0.50 eV (32.1%) off. As a test of the frozen core, HSE06's shifts between gas molecules were set against all-electron ΔSCF in PySCF: O 1s was, on average over 15 shifts, 0.02 eV (1%) off. Each value is one atom's, in one small model, and atoms of one bonding differ by a few tenths of an eV in a glass. The core is frozen but for the hole."], "members": [{"member": "O228 in a stack of amorphous Al₂O₃ between TiN(001) electrodes with 5.2 more O per nm², 1.9 Å into the amorphous Al₂O₃ from the electrode's outer plane at interface 1", "note": "At a gate the oxide's mean line has the screening of up to three holes, which the metal screens unevenly, so it's uncertain by a few tenths of an eV.", "r²SCAN": -0.79, "LAK": -0.83, "PBEsol": -0.75}, {"member": "O279 in a stack of amorphous Al₂O₃ between TiN(001) electrodes, 2.1 Å into the amorphous Al₂O₃ from the electrode's outer plane at interface 2", "note": "In r²SCAN this glass's bands lie about 0.6 eV lower in its middle than near its faces, which a charged defect feels. At a gate the oxide's mean line has the screening of up to three holes, which the metal screens unevenly, so it's uncertain by a few tenths of an eV.", "r²SCAN": -1.56, "LAK": -1.57, "PBEsol": -1.44}], "agreement": {"margin": 0.1, "all methods": {"on_each_member's_sign": {"agree": 2, "disagree": 0}, "on_each_pair's_order": {"agree": 1, "disagree": 0}}, "LAK against r²SCAN": {"on_each_member's_sign": {"agree": 2, "disagree": 0}, "on_each_pair's_order": {"agree": 1, "disagree": 0}, "mean_difference": -0.025, "mean_absolute_difference_as_percent_of_the_mean_size": 2.1, "mean_absolute_difference_in_changes_between_members_as_percent_of_their_mean_size": 3.9}, "PBEsol against r²SCAN": {"on_each_member's_sign": {"agree": 2, "disagree": 0}, "on_each_pair's_order": {"agree": 1, "disagree": 0}, "mean_difference": 0.08, "mean_absolute_difference_as_percent_of_the_mean_size": 6.8, "mean_absolute_difference_in_changes_between_members_as_percent_of_their_mean_size": 10.4}}}]}